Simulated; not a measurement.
{"formula": "CuSb2F12", "space_group": "P-1", "property": "magnetic ground state among collinear orders", "method": {"name": "r²SCAN+U+rVV10 (U = 3 eV on Cu)", "program": "dft", "known_error": "It can choose the wrong order, or give one to a crystal that really has none, and on three antiferromagnets of divalent Cu in our tests, r²SCAN with a U made the strongest coupling 1.3 to 1.9 times the measured one. Its competing phases and elements may have used one too. Put on one zero, their energies agreed within 0.13 meV per atom in nine of ten, but about one magnetic run in fifty ended in another state."}, "notes": ["The moments are spins alone, and a site's is that within a sphere whose radius is about 0.4 of its atom's shortest bond.", "A label such as F2 counts that element's sites, in the structure's order.", "The values with spin–orbit coupling rest on a further run, with no atom moved and the spins started along c. All the others leave it out.", "In our tests on five chlorides and bromides, the gap in r²SCAN with a U was up to 1.5 eV too narrow. We have tested no fluoride, whose gap may be several eV too narrow."], "caution": "Some of these results are doubtful; see the notes after them.", "values": {"magnetic_order": "antiferromagnetic", "kind_of_order_is_decided_in_this_method": false, "net_moment_μB_per_formula_unit": 0.0, "site_moments_μB": {"Cu": [0.84, -0.84], "F2": [0.04, -0.04]}, "with_spin_orbit": {"sizes_of_spin_moments_μB": {"Cu": 0.83}}, "without_it_on_the_same_k_points": {"sizes_of_spin_moments_μB": {"Cu": 0.84}}, "list_of_orders": [{"order": "the ground state's order (spins opposed in none of the Cu–Cu pairs at 4.89 Å, all at 5.30 Å and all at 8.53 Å)", "energy_meV_per_magnetic_atom": -0.5}, {"order": "spins opposed in none of the Cu–Cu pairs at 4.89 Å, all at 5.30 Å and none at 8.53 Å", "energy_meV_per_magnetic_atom": -0.4}, {"order": "spins opposed in all of the Cu–Cu pairs at 4.89 Å, all at 5.30 Å and all at 8.53 Å", "energy_meV_per_magnetic_atom": -0.4}, {"order": "spins opposed in all of the Cu–Cu pairs at 4.89 Å, all at 5.30 Å and none at 8.53 Å", "energy_meV_per_magnetic_atom": -0.4}, {"order": "parallel spins", "energy_meV_per_magnetic_atom": 0}]}, "structure": {"cell": {"a": 4.891, "b": 5.3, "c": 8.535, "alpha": 74.37, "beta": 89.57, "gamma": 64.24}, "sites": [["Cu", "1a", 0, 0, 0], ["Sb", "2i", 0.228, 0.5115, 0.7321], ["F", "2i", 0.1921, 0.2614, 0.2828], ["F", "2i", 0.1942, 0.2487, 0.9403], ["F", "2i", 0.1958, 0.254, 0.631], ["F", "2i", 0.2735, 0.7275, 0.8727], ["F", "2i", 0.2985, 0.7457, 0.549], ["F", "2i", 0.3416, 0.7356, 0.2022]], "relaxed_in": "r²SCAN+U+rVV10 (U = 3 eV on Cu)", "starting_structure": "a guess, made by putting other elements into another crystal's structure, and relaxing or resizing it with learned potentials"}, "ground_state": {"method": "r²SCAN+U+rVV10", "program": "dft", "energy_above_hull_meV_per_atom": 0}, "notes_on_the_results": {"notes": ["By their coarse meshes of k-points, the list's energies can be several meV off.", "The lowest orders that were compared lie within 1 meV per magnetic atom of each other, so in this method the crystal would order only below about 10 K, if at all, unless other pairs of spins couple more strongly.", "The magnetic order is undecided, since the lowest states are too close to rank with confidence. One of them has a net moment of 1.0 μB per formula unit, and the values are for another. Spins are parallel out to 4.89 Å, and opposed in all of the Cu–Cu pairs at 5.30 Å and in all at 5.43 Å. The spins form alternating (011) layers, 4.6 Å apart.", "This is the lowest state found from nine collinear starts. The list's distances and energies, per Cu, are from rougher runs with fewer k-points, on the structure relaxed from parallel spins. With the full k-points, and relaxed only where that promised a gain, this state lies 0.5 meV per Cu below parallel spins. Relaxing this order promised next to no gain, so its structure is the one to which the parallel start relaxed. The gap depends on the order: in r²SCAN+U+rVV10 and on the same k-points, another state, with a net moment of 1.0 μB per formula unit, has a gap that is 0.20 eV narrower. The list leaves out further states, from −0.1 up.", "The electrons with a U may settle in several states, and this is the lowest that a search found in this cell."]}}